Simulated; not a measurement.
{"title": "A matched pair for the selective deposition of Mn: Mn(iPr-amd)₂, with aniline as the inhibitor, on TiN(100) and on Si₃N₄", "precursor": "Mn(iPr-amd)₂ [bis(N,N'-diisopropylacetamidinato)manganese]", "inhibitor": "aniline", "co-reactant": "H₂ [hydrogen]", "series": ["Selective deposition: each precursor, after aniline, on two surfaces. The first is bare TiN(100), and the second is amorphous Si₃N₄ with 4.3 NH₂ and 4.3 NH per nm²"], "method": "Plane-wave PAW DFT, on periodic slabs. Learned potentials quenched any glass and proposed the poses and paths, and r²SCAN+rVV10 refined the lowest, so it gives the structures, bond lengths and charges. The other functionals' energies are single points on those structures, with hybrids only where the slab has a gap. A lower pose or path may exist, and only a few sorts of first reaction were searched. On a layer those were up to three sorts at what is left of the surface, and one attack on the inhibitor.", "known_errors": "Such calculations failed our test of whether they predict a measured selectivity. A kinetic rule, which we fixed beforehand, turned their energies into a call of growth on one surface, on the other, or with no selectivity. It was right for 22 of 50 published cases (44%), where always saying “no selectivity” is right for 25. Of the 25 selective cases it got 6 and had 3 backwards, and it called 9 of the other 25 selective. Where all the functionals agreed it was right for 19 of 38. On 24 further cases it got 11, as does that same guess. This tests the slabs, the energies and that rule together, and says nothing of any one energy's accuracy. The simpler comparisons of rates that are given here weren't tested themselves, and neither they nor the methods' agreement should be read as a forecast of whether or where a film grows. Each surface is one small, ideal patch, which is taken to stay as it is. A rate is that of the most reactive site that was found, however scarce, so a face with few such sites can seem as reactive as one with many. Steps, grain boundaries, dirt, later reactions, the precursor's decomposition in the gas and the growth of nuclei are left out, so a ratio of first steps' rates isn't a film's selectivity. This method's transition states missed our check against measurements: r²SCAN+rVV10 put 18 of 19, mostly of small molecules on silicon and metals, lower against the gas than experiments do, and was off by 0.38 eV on average (76% of their mean size, or 3.7 decades in a rate at 250 °C), and rev-vdW-DF2 by 0.30 eV (59%). A second check judged r²SCAN+rVV10's mean errors by pass marks that we fixed beforehand. Its measurements are mostly of small molecules, and its desorptions mostly of weakly bound ones, near 200 K. The 55 free-energy barriers to desorption from metals were 22% off, mostly too high, which passes, but is no better than guessing one value for all (rev-vdW-DF2 was 30% off, mostly too low, and misses). Without Au and Ag r²SCAN+rVV10's error is 32%, which would miss. The 31 on bare oxides and graphite were 18% off, which passes (rev-vdW-DF2 was 29% off, and misses). The 20 prefactors of desorption were 1.5 decades off, mostly too high, which only just passes, but is no better than guessing one value for all. The 16 free-energy barriers to a first reaction on metals were 26% off, mostly too low, which misses (rev-vdW-DF2 was 26% off, mostly too low, and misses). The 14 free-energy barriers to a layer's decomposition on metals were 51% off, mostly too high, which misses, and is no better than guessing one value for all (rev-vdW-DF2 was 50% off, and misses). The worst was four times too high, in a perfect layer that left its fragments no free site, and 3 more layers gave no value. The 10 chances that a precursor reacts at a collision were 4.2 decades off, too high in 8, which misses, and is no better than guessing one value for all (rev-vdW-DF2 was 4.0 decades off, too high in 8, and misses). About half of those references are our estimates from the dose that saturates a face, whereas the calculation is for its best site. The 12 chances that H₂ or CH₄ reacts at a collision with a metal were 1.6 decades off, too high in 12, which passes (rev-vdW-DF2 was 1.0 decades off, too high in 10, and passes). The 43 full layers' densities were 27% off, which misses. On metals the outcome was right for 42 of 43 molecules that react on heating, and 18 of 27 that leave whole, which misses. Another 5 of its slowest cases hadn't ended. No rate was checked for a precursor of Mo, Ru or Hf, on a native oxide, or for any precursor on a layer. The Si₃N₄ slab isn't in its lowest form. The values here count from the slab as it was prepared, unless they say otherwise.", "definitions": "Energies are electronic ones, in eV, with no zero-point term. A binding energy, a top and a reaction energy count from the surface and the molecule apart, and are negative where they lie lower. A reaction's top is its highest saddle, or what stands in for one, and its products may lie higher still. Its barrier is that top above the whole molecule's bound state, as it's given. No barrier was searched between that state and the gas or a path's start, so the desorption barrier is taken as the binding's size. A reaction's values are those of the site where its path was followed, and its product may lie lower at another. A table of the fastest reaction's rates takes each method's own fastest at each temperature. But on a layer each reaction's way in from the gas was followed too, and gives the top where it's the harder step. A layer's loss counts from the intact layer, with any co-reactant apart. It's that of one of the better-held molecules, so a weaker one may go sooner, and the last ones later. A method that has no value for it is given r²SCAN+rVV10's in the fates. Those and the uptakes are a freshly dosed layer's, before any co-reactant. A star marks what is bound to the surface, and ·H a molecule or ligand that has taken up a hydrogen.", "rates": {"about": "Rates are by transition-state theory, from each named method's energies on r²SCAN+rVV10's structures, with a value for each temperature. The spread is the range of the methods' logarithms. rev-vdW-DF2 and optB88-vdW are close kin, so their agreement shows little. Gases are ideal, with their translation, rigid rotation, symmetry number and spin. Calculated vibrations are r²SCAN+rVV10's harmonic ones, of the whole molecule and of the surface's light atoms that it engages. A small imaginary one counts as real, and any under 50 cm⁻¹ is raised to that. Estimated vibrations come from a rule of ours, which turns a gas's rigid motions into soft vibrations and is fitted to calculated ones, so their prefactors are only typical ones. On 919 calculated states, most of them outside that fit, it misses the free energy's thermal part by 12% on average (about 13-fold in a rate at 280 °C), and by far more with bulky ligands, so it's shifted to match a like calculated state where there is one. For a bulky precursor that is bonded or reacting on an insulator's layer, that shift instead comes from fits of ours to how tightly its structure is held, made on about 4,000 calculated states. With each face left out in turn, they miss those states' thermal part by 5% on average (about threefold in a rate at 250 °C). They're less sure in the most crowded states, and at a top that is no saddle. On a conductor's layer the same fits are used, and are less sure, since they were made on insulators. They're corrected there by half of their mean miss on the clean face, for that precursor or else for others. Every site is taken to cover 0.2 nm², to match the calculated one, to ignore its neighbours and to trap each molecule that strikes it while it's empty. Desorption follows from that by detailed balance. “At once” marks a constant over kT/h, about 10¹³ s⁻¹, where this theory fails and no spread is given. A reaction's rate is how fast an unreacted site is converted for good, if that were its only reaction. A product can fall back until its by-product leaves, or until a further step uses it up, which is assumed to take a second. Only the time that a site spends unreacted is counted, so a rate can exceed that step's. A layer's group that leaves as a molecule counts as lost only once it's in the gas. An H atom that splits off an arriving molecule on a metal is assumed not to return. The rate includes the wait for a molecule, so it can't exceed the collisions, and methods that all reach that limit may still differ on the barrier. Tunnelling, other conformers and a weakly bound molecule's free gliding are left out, so the spread isn't the whole error. These are single steps on an ideal face, and not rates of growth.", "celsius": [150, 250, 350], "pressures_Pa": {"precursor": 10, "inhibitor": 100, "co-reactant": 100}}, "surfaces": {"TiN(100)": {"is": "bare TiN(100)", "work_function_eV": {"r²SCAN+rVV10": 2.78}}, "Si₃N₄": {"is": "amorphous Si₃N₄ with 4.3 NH₂ and 4.3 NH per nm²", "note": "This is one patch of 1.2 nm² of one glass, whose sites differ from each other and from other patches'. Its top has tetrahedra that share an edge, which may be unusually reactive.", "slab's_band_edges_from_the_vacuum_eV": {"r²SCAN+rVV10": {"highest_filled": -4.53, "lowest_empty": -0.76}, "HSE06-D3(BJ)": {"highest_filled": -5.15, "lowest_empty": -0.75}}}}, "precursor_on_the_clean_surfaces": {"TiN(100)": {"cell": "1.78 nm², 160 atoms before the gas, 3×3 k-points and 510 eV", "whole_molecule": {"held_by": "1 bond between its Mn and the face's N and 3 bonds between its N and the face's Ti", "shortest_distances_Å": {"its Mn to the face's N": 2.06, "its N to the face's Ti": 2.43}, "its_most_stretched_bond": "Mn–N, by 11%", "bader_charge_of_the_bound_molecule_e": -0.27, "binding_energy_eV": {"r²SCAN+rVV10": -2.58, "rev-vdW-DF2": -2.12, "optB88-vdW": -2.56, "spread": "0.46 eV (18%)"}, "vibrations": "calculated", "desorption": {"log10_prefactor_per_second_at_250_C": 23.6, "log10_rate_constant_per_second": {"r²SCAN+rVV10": [-6.1, -0.4, 3.4], "rev-vdW-DF2": [-0.7, 4.0, 7.1], "optB88-vdW": [-5.8, -0.2]}}}, "fastest_reaction_by_r²SCAN+rVV10_at_250_C": {"equation": "Mn(iPr-amd)₂ → Mn(iPr-amd)* + iPr-amd*", "doubts": ["Some of these results are doubtful; see the notes after them."], "sort": "scission of its Mn–iPr-amd bond", "lengths_at_its_top_Å": {"Mn–N, parting": 4.0}, "bader_charge_of_the_gas's_atoms_at_its_end_e": -0.59, "reaction_energy_eV": {"r²SCAN+rVV10": -2.55, "rev-vdW-DF2": -2.52, "optB88-vdW": -2.95, "spread": "0.43 eV (17%)"}, "vibrations": "calculated and estimated", "log10_prefactor_per_second_at_250_C": 14.9, "notes_on_the_results": {"doubts": ["A constrained structure stands in for its transition state, so its rate is rough. By r²SCAN+rVV10 at 250 °C its product mostly falls back, so its rate rests on the assumed further step, and would be higher if that is quicker."]}}}, "Si₃N₄": {"cell": "2.33 nm², 210 atoms before the gas, 1×1 k-points and 510 eV", "doubts": ["Some of these results are doubtful; see the notes after them."], "whole_molecule": {"held_by": "2 bonds between its Mn and the face's N and 1 hydrogen bond between its N and the face's H", "shortest_distances_Å": {"its Mn to the face's N": 2.31, "its N to the face's H": 2.37}, "its_most_stretched_bond": "Mn–N, by 34%", "bader_charge_of_the_bound_molecule_e": -0.08, "binding_energy_eV": {"r²SCAN+rVV10": -1.34, "rev-vdW-DF2": -0.99, "optB88-vdW": -1.47, "HSE06-D3(BJ)": -1.52, "ωB97M-V": -1.61, "spread": "0.62 eV (46%)"}, "vibrations": "calculated", "desorption": {"log10_prefactor_per_second_at_250_C": 21.6, "log10_rate_constant_per_second": {"r²SCAN+rVV10": [7.0, 9.8, 11.7], "rev-vdW-DF2": [11.2, "at once", "at once"], "optB88-vdW": [5.4, 8.5, 10.6], "HSE06-D3(BJ)": [4.9, 8.1, 10.3], "ωB97M-V": [3.8, 7.2, 9.5], "spread": [7.4, null, null]}}}, "fastest_reaction_by_r²SCAN+rVV10_at_250_C": {"equation": "N–H* + Mn(iPr-amd)₂ → N–Mn(iPr-amd)* + HiPr-amd", "sort": "exchange of its iPr-amd with the face's N–H", "lengths_at_its_top_Å": {"N–H, parting": 1.24, "H–N, forming": 1.36, "Mn–N, forming": 2.14}, "reaction_energy_with_the_by_product_in_the_gas_eV": {"r²SCAN+rVV10": -0.03, "rev-vdW-DF2": 0.11, "optB88-vdW": -0.05, "HSE06-D3(BJ)": -0.14, "ωB97M-V": -0.13, "spread": "0.25 eV"}, "the_same_with_the_product_settled_to_a_lower_form_which_the_rates_do_not_use_eV": {"r²SCAN+rVV10": -0.14, "rev-vdW-DF2": 0.01, "optB88-vdW": -0.15, "HSE06-D3(BJ)": -0.25, "ωB97M-V": -0.26, "spread": "0.27 eV (193%)"}, "desorption_barrier_of_the_by_product_eV": {"r²SCAN+rVV10": 1.3, "rev-vdW-DF2": 1.17, "optB88-vdW": 1.46, "HSE06-D3(BJ)": 1.37, "ωB97M-V": 1.39, "spread": "0.29 eV (22%)"}, "vibrations": "calculated", "log10_prefactor_per_second_at_250_C": 12.9}, "notes_on_the_results": {"doubts": ["The bound molecule has a bond far longer than in the gas (Mn–N, by 34%), so it's only loosely called whole."]}}}, "inhibitor_on_the_clean_surfaces": {"TiN(100)": {"cell": "1.16 nm², 104 atoms before the gas, 3×3 k-points and 510 eV", "whole_molecule": {"held_by": "1 bond between its N and the face's Ti", "shortest_distances_Å": {"its N to the face's Ti": 2.37}, "bader_charge_of_the_bound_molecule_e": -0.05, "binding_energy_eV": {"r²SCAN+rVV10": -1.35, "rev-vdW-DF2": -1.16, "optB88-vdW": -1.31, "spread": "0.19 eV (14%)"}, "vibrations": "calculated", "desorption": {"log10_prefactor_per_second_at_250_C": 17.6, "log10_rate_constant_per_second": {"r²SCAN+rVV10": [2.8, 5.7, 7.6], "rev-vdW-DF2": [5.0, 7.5, 9.1], "optB88-vdW": [3.2, 6.0, 7.9], "spread": [2.2, 1.8, 1.5]}}}, "fastest_reaction_by_r²SCAN+rVV10_at_250_C": {"equation": "aniline → NHPh* + H*, by N–H scission, with the H going to the face's N", "doubts": ["Some of these results are doubtful; see the notes after them."], "sort": "scission of its N–H bond at the face's N", "lengths_at_its_top_Å": {"N–H, parting": 1.37, "H–N, forming": 1.25}, "bader_charge_of_the_gas's_atoms_at_its_end_e": -0.31, "vibrations": "calculated and estimated", "log10_prefactor_per_second_at_250_C": 12.7, "notes_on_the_results": {"doubts": ["By r²SCAN+rVV10 at 250 °C its H could return within a second, so its rate holds only if that H is carried off."]}}, "other_reactions": [{"equation": "aniline → C₆H₆N* + H*, by C–H scission, on the face's metal atoms", "doubts": ["Some of these results are doubtful; see the notes after them."], "notes_on_the_results": {"doubts": ["Its reaction energy is that of a lower form of the product, to which no way was calculated."]}}, {"equation": "aniline → C₆H₆N* + H*, by C–H scission, with the H going to the face's N", "notes_on_the_results": {"doubts": ["At 250 °C its product mostly falls back."]}}]}, "Si₃N₄": {"cell": "1.16 nm², 105 atoms before the gas, 1×1 k-points and 510 eV", "whole_molecule": {"held_by": "1 hydrogen bond between its H and the face's N", "shortest_distances_Å": {"its H to the face's N": 2.11}, "bader_charge_of_the_bound_molecule_e": -0.02, "binding_energy_eV": {"r²SCAN+rVV10": -0.89, "rev-vdW-DF2": -0.82, "optB88-vdW": -0.97, "HSE06-D3(BJ)": -0.98, "ωB97M-V": -0.91, "spread": "0.16 eV (18%)"}, "vibrations": "calculated", "desorption": {"log10_prefactor_per_second_at_250_C": 17.1, "log10_rate_constant_per_second": {"r²SCAN+rVV10": [7.8, 9.6, 10.8], "rev-vdW-DF2": [8.7, 10.3, 11.4], "optB88-vdW": [6.8, 8.8, 10.1], "HSE06-D3(BJ)": [6.8, 8.8, 10.1], "ωB97M-V": [7.6, 9.4, 10.7], "spread": [1.9, 1.5, 1.3]}}}, "fastest_reaction_by_r²SCAN+rVV10_at_250_C": {"equation": "aniline → NHPh* + H*, by N–H scission, opening one of the face's Si–N bonds", "sort": "scission of its N–H bond", "lengths_at_its_top_Å": {"N–H, parting": 1.36, "N–Si, parting": 1.89, "H–N, forming": 1.26, "N–Si, forming": 2.05}, "bader_charge_of_the_gas's_atoms_at_its_end_e": -0.46, "vibrations": "calculated", "log10_prefactor_per_second_at_250_C": 11.9}, "other_reactions": [{"equation": "NH₂* + aniline → NHPh* + NH₃", "r²SCAN+rVV10": {"reaction_energy_with_the_by_product_in_the_gas_eV": -0.27}}]}}, "inhibitor_layers": {"TiN(100)": {"form": "a layer of C₆H₆N from aniline, held by N–Ti bonds (aniline → C₆H₆N* + ½ H₂)", "doubts": ["Some of these results are doubtful; see the notes after them."], "molecules_in_the_cell": 8, "height_Å": 6.5, "bonds_to_the_face": {"N–Ti": {"for_each_molecule": 1.0, "mean_Å": 1.97}}, "share_of_the_face_hidden_from_above": 0.92, "widest_opening_from_above_Å": 0.9, "widest_opening_with_one_missing_Å": 2.0, "energy_of_adding_the_first_eV": {"r²SCAN+rVV10": -1.27, "rev-vdW-DF2": -0.99, "optB88-vdW": -1.19, "spread": "0.28 eV (22%)"}, "loss_by_H₂": {"equation": "C₆H₆N* + H₂ → aniline + H*", "note": "In r²SCAN+rVV10 its top is crossed far faster than this, and the rate is set by the escape of what leaves.", "reaction_energy_with_the_by_product_adsorbed_eV": {"r²SCAN+rVV10": -0.02, "rev-vdW-DF2": 0.06, "optB88-vdW": 0.09, "spread": "0.11 eV"}, "reaction_energy_with_the_by_product_in_the_gas_eV": {"r²SCAN+rVV10": 1.66, "rev-vdW-DF2": 1.6, "optB88-vdW": 1.86, "spread": "0.26 eV (16%)"}, "vibrations": "calculated", "log10_rate_per_molecule_per_second": {"r²SCAN+rVV10": [-11.3, -7.4, -4.8], "rev-vdW-DF2": [-10.7, -6.9], "optB88-vdW": [-13.8, -9.4, -6.5]}}, "notes_on_the_results": {"doubts": ["The program warned of the cell with 4 molecules (density in vacuum).", "The program warned of the cell with 5 molecules (density in vacuum).", "The program warned of the cell with 6 molecules (density in vacuum).", "The program warned of the cell with 7 molecules (density in vacuum).", "The program warned of the cell with 8 molecules (density in vacuum).", "The program warned of the cell with 9 molecules (density in vacuum).", "The program warned of the layer with a hole (density in vacuum)."]}}, "Si₃N₄": {"no_layer": "No layer was built, since by r²SCAN+rVV10 the whole molecule leaves within a second even at 100 °C, and no reaction that was found would leave a lasting product within an hour at 1 kPa and up to 400 °C."}}, "precursor_on_a_full_layer": {"TiN(100)": {"cell": "1.78 nm², with 264 atoms in the slab and its layer, 2×2 k-points and a cutoff of 510 eV", "whole_molecule": {"held_by": "no bond or hydrogen bond, going by distances", "shortest_distances_Å": {"its H to an inhibitor's H": 2.13}, "height_of_its_Mn_above_the_undisturbed_layer's_highest_heavy_atom_Å": 4.3, "bader_charge_of_the_bound_molecule_e": -0.01, "binding_energy_eV": {"r²SCAN+rVV10": -0.72, "rev-vdW-DF2": -0.62, "optB88-vdW": -0.99, "spread": "0.37 eV (51%)"}, "vibrations": "estimated", "desorption": {"log10_rate_constant_per_second": {"r²SCAN+rVV10": ["at once", "at once", "at once"], "rev-vdW-DF2": ["at once", "at once", "at once"], "optB88-vdW": [10.2, 12.2, "at once"]}}}}}, "precursor_on_a_layer_with_one_molecule_missing": {"TiN(100)": {"cell": "1.78 nm², with 251 atoms in the slab and its layer, 2×2 k-points and a cutoff of 510 eV", "whole_molecule": {"held_by": "no bond or hydrogen bond, going by distances", "shortest_distances_Å": {"its H to an inhibitor's H": 2.11}, "height_of_its_Mn_above_the_undisturbed_layer's_highest_heavy_atom_Å": 2.9, "bader_charge_of_the_bound_molecule_e": -0.01, "binding_energy_eV": {"r²SCAN+rVV10": -0.92, "rev-vdW-DF2": -0.79, "optB88-vdW": -1.19, "spread": "0.40 eV (43%)"}, "vibrations": "estimated", "desorption": {"log10_prefactor_per_second_at_250_C": 20.7, "log10_rate_constant_per_second": {"r²SCAN+rVV10": [11.1, 12.9, "at once"], "rev-vdW-DF2": [12.7, "at once", "at once"], "optB88-vdW": [7.9, 10.4, 12.0], "spread": [4.8, null, null]}}}}}, "comparison": {"about": "These are calculated steps on ideal slabs, and no forecast of whether or where a film grows, even where the methods agree. A rule that we built on such steps called 22 of 50 published cases of selective deposition rightly (44%), where always saying “no selectivity” gets 25. What follows comes from the same states as the rates above. The precursor's uptake is how often an empty site gains it for at least a second. Where the bound molecule stays that long, every collision is assumed to count, less any that a calculated saddle before that state turns back. Otherwise it's the collisions times the chance of its likeliest reaction that leaves its central atom there. It has a range where a product can fall back or carry that atom off, or where the whole molecule, if it ignored its neighbours, would fill most sites but leaves within a second, as the further step that uses that state up takes a second or no time. Where r²SCAN+rVV10 has a by-product leave within that second, its calculated exit is the further step, and gives no range. By our own criterion the inhibitor stays where a lone molecule takes the layer's form within 100 s at 100 Pa, and then can't return to the gas within a second. A form that loses an H to a metal, or an acidic one to a bare metallic nitride's N or a metal's adsorbed O (whose hop to the metal is assumed), stays instead unless it's over 0.2 eV uphill in free energy, with that H adsorbed or gone as H₂ at 0.1 Pa, and always where we lack the H's energy. The layer is then taken to be complete, unless heat removes one of its molecules, or takes one over the top of a scission on a metal (other than a β hydrogen's), within a second, which may only thin it, and the precursor then has no rate. Nor has it where a form that wouldn't last crosses such a top, or loses one of two fragments other than H, sooner than it returns to the gas. Otherwise, where no form stays the surface is taken to be clean, though a few molecules may still break there, and where only another form does, whose layer wasn't calculated, the precursor has no rate. A layer is full by our own cut-off on what a further molecule gains, and a missing molecule's site is as it was before the inhibitor came. Further bonds, cross-links and reactions of a molecule's leftover ligands are left out, and only a few sorts of loss were searched. A form that has given off a by-product is assumed not to return, though on a hydroxylated oxide it might, by taking a neighbouring OH's proton.", "the_inhibitor's_fate": {"TiN(100)": {"note": "These leave out its decomposition, which has no calculated rate.", "r²SCAN+rVV10": ["stays unless it decomposes", "stays unless it decomposes", "stays unless it decomposes"], "rev-vdW-DF2": ["stays unless it decomposes", "stays unless it decomposes", "stays unless it decomposes"], "optB88-vdW": ["stays unless it decomposes", "stays unless it decomposes", "stays unless it decomposes"]}, "Si₃N₄": {"r²SCAN+rVV10": ["reacts too slowly to stay", "reacts too slowly to stay", "reacts too slowly to stay"], "rev-vdW-DF2": ["reacts too slowly to stay", "reacts too slowly to stay", "reacts too slowly to stay"], "optB88-vdW": ["reacts too slowly to stay", "reacts too slowly to stay", "reacts too slowly to stay"], "HSE06-D3(BJ)": ["reacts too slowly to stay", "reacts too slowly to stay", "reacts too slowly to stay"], "ωB97M-V": ["reacts too slowly to stay", "reacts too slowly to stay", "reacts too slowly to stay"]}}, "log10_of_the_precursor's_uptake_on_TiN(100)_over_that_on_Si₃N₄": {"without the inhibitor": {"r²SCAN+rVV10": [1.3, 1.3, "-0.6 to 1.4"], "rev-vdW-DF2": [2.9, 2.6, "0.4 to 2.1"], "optB88-vdW": [1.1, 1.2, 1.2], "spread": [1.8, 1.4, 1.8]}}, "at_250_C": {"the inhibitor": "By r²SCAN+rVV10, on TiN(100) the inhibitor stays unless it decomposes, and on Si₃N₄ it reacts too slowly to stay. On TiN(100) the layer's form lasts only if the H that it loses is carried off. On TiN(100) no rate is given for the layer's loss by heat.", "without the inhibitor": "By r²SCAN+rVV10, on TiN(100) the precursor binds by 2.6 eV and stays, and is assumed to be taken up at every collision, which is an upper limit, as any barrier on its way in is left out. On Si₃N₄ the precursor is taken up by reacting (N–H* + Mn(iPr-amd)₂ → N–Mn(iPr-amd)* + HiPr-amd), at about 10^3 s⁻¹. On Si₃N₄ part of that reaction's way has no calculated top, so the rate may be too high. Its calculated uptake is at least tenfold faster on TiN(100) by all 3 methods. It's over 1 s⁻¹ on both by all 3 methods."}}, "run_times": {"about": "Measured hours of all the calculations that this pair draws on, most of which other records share. A card is a GPU.", "programs": ["dft", "dft", "PET-MAD-S 1.6.0", "dft-python", "simple-dftd3 1.7"], "r²SCAN+rVV10": {"core_hours": 4939.53}, "rev-vdW-DF2": {"core_hours": 167.08}, "optB88-vdW": {"core_hours": 156.47}, "HSE06-D3(BJ)": {"core_hours": 39.12, "card_hours": 0.05}, "ωB97M-V": {"core_hours": 192.72, "card_hours": 0.1}, "searches, and other runs": {"core_hours": 815.68, "card_hours": 0.21}}}